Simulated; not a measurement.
{"formula": "C3H3MnNaO6", "space_group": "P2_13", "property": "Bader charges", "method": {"name": "r²SCAN+U+rVV10 (U = 1.7 eV on Mn), with Bader's analysis of the density", "program": "our DFT code", "known_error": "In our tests on over 100 crystals, our DFT code's and VASP's mean charges of an element differed by 0.01 e in the median, and by about 0.3 e at most, in perchlorates, where our DFT code's match a calculation with all the electrons."}, "notes": ["A Bader charge is not an oxidation state: in a salt it's usually smaller, and in an alloy it also counts how the atoms share the space.", "Our own script averages the atoms' charges, and gives any maximum of the density on a bond between two like atoms of a non-metal or metalloid to those atoms.", "The remaining notes are on the crystal's structure and ground state.", "In our tests on oxides of divalent Mn or Ni, the gap in r²SCAN with a U was mostly too narrow, by up to 1.8 eV.", "r²SCAN+U+rVV10 can choose the wrong magnetic order, or give one to a crystal that really has none."], "caution": "The crystal's structure or ground state is in some doubt; see the notes after the results.", "values": {"mean_charges_e": {"Na": 0.89, "Mn": 1.61, "H": 0.05, "C": 1.73, "O": -1.31}, "mean_basin_volumes_Å3": {"Na": 8.1, "Mn": 10.4, "H": 7.4, "C": 6.4, "O": 16.7}}, "structure": {"cell": {"a": 9.063}, "sites": [["Na", "4a", 0.0603, 0.0603, 0.0603], ["Mn", "4a", 0.6236, 0.6236, 0.6236], ["H", "12b", -0.0031, 0.9346, 0.7125], ["C", "12b", 0.0203, 0.2096, 0.3896], ["O", "12b", 0.0403, 0.0947, 0.3155], ["O", "12b", 0.0472, 0.8228, 0.1535]], "relaxed_in": "r²SCAN+U+rVV10 (U = 1.7 eV on Mn)", "starting_structure": "a measured one from the Crystallography Open Database"}, "ground_state": {"method": "r²SCAN+U+rVV10", "program": "our DFT code", "energy_above_hull_meV_per_atom": 138, "magnetic_order": "antiferromagnetic", "kind_of_order_is_decided_in_this_method": false}, "notes_on_the_results": {"notes": ["The basins leave out 14% of the cell, where the density is under 0.001 electrons per bohr³.", "The remaining notes are on the crystal's structure and ground state.", "Its volume ends 7% smaller than in the measured structure from which it began.", "The magnetic order is undecided, since the lowest states are too close to rank with confidence.", "The gap depends on the order: in r²SCAN+U+rVV10 and on the same k-points, another state, with a net moment of 5.0 μB per formula unit, has a gap that is 0.09 eV narrower."]}, "run_times": {"this_property": ["Our DFT code, r²SCAN+U+rVV10 single point with Bader charges (56 atoms, 54 k-points, spin-polarised): 3.2 min on 16 vCPUs (AMD EPYC)."]}}